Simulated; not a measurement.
{"formula": "Ba3As2P", "space_group": "P-62m", "property": "Pockels effect", "method": {"name": "r²SCAN perturbation theory for χ⁽²⁾, the Raman tensors and the Born charges, and r²SCAN+rVV10 finite displacements for the vibrations at Γ, in a clamped cell at 0 K and at low optical frequency", "program": "The DFT code, with our own scripts for combining those by Veithen, Gonze and Ghosez's formula", "known_error": "In our tests on three crystals whose gaps in r²SCAN are under 1.5 eV, CdSe's r was 0.9 times the measured one, GaAs's 1.4 times, and CuCl's had the wrong sign."}, "notes": ["r is in Voigt's notation, with x along a and z along c. Symmetry gives the entries that aren't listed, and all change sign in the inverted crystal.", "Each largest value is over all polarisations of the light and directions of the field. The field's sense, which isn't given, is the one that makes r positive, and its parts' signs follow that.", "A field E changes the refractive index n by −n³rE/2."], "caution": "The crystal's structure or ground state is in some doubt; see the notes after the results.", "structure": {"cell": {"a": 8.61, "c": 6.492}, "sites": [["Ba", "3f", 0.2983, 0, 0], ["Ba", "3g", 0.6453, 0, 0.5], ["As", "4h", "1/3", "2/3", 0.1951], ["P", "2e", 0, 0, 0.3267]], "relaxed_in": "r²SCAN+rVV10", "starting_structure": "a calculated one from the Open Quantum Materials Database"}, "values": {"largest_r_pm_per_V": 0.01, "largest_n3r_pm_per_V": 0.19, "largest_n3r_over_the_permittivity_along_the_field_pm_per_V": 0.02, "of_the_largest_r": {"light_polarised": "along a", "field": "along a", "electrons_part_pm_per_V": 0.28, "ions_part_pm_per_V": -0.26, "clamped_permittivity_along_the_field": 10.7, "vibrations_that_give_most": [{"frequency_cm-1": 133, "part_pm_per_V": 0.2, "kinetic_energy": "75% on As and 25% on Ba"}, {"frequency_cm-1": 185, "part_pm_per_V": -0.18, "kinetic_energy": "91% on P"}, {"frequency_cm-1": 84, "part_pm_per_V": -0.17, "kinetic_energy": "84% on Ba and 16% on As"}]}, "r_pm_per_V": {"r11": 0.01}, "electrons_parts_pm_per_V": {"r11": 0.28}, "ions_parts_pm_per_V": {"r11": -0.26}, "refractive_indices_for_light_polarised": {"across c": 2.549, "along c": 2.99}}, "ground_state": {"method": "r²SCAN+rVV10", "program": "dft", "energy_above_hull_meV_per_atom": 9, "magnetic_order": "none"}, "notes_on_the_results": {"notes": ["The electrons' response keeps r²SCAN's own gap, which is about 0.6 eV on its k-mesh, though a mesh can miss the band edges. The cell is clamped, as above its acoustic resonances, so the part that a piezoelectric strain adds is left out.", "The product n³r is largest for about the same light and field as r.", "The ratio of n³r to the clamped permittivity along the field is largest for about the same light and field as r.", "The remaining notes are on the crystal's structure and ground state.", "At its size, the gap in r²SCAN+rVV10 is typically 20 to 40% too narrow, by our tests, and can be under half the real one."]}, "run_times": {"this_property": ["r²SCAN DFPT Raman tensors and χ⁽²⁾ with their ground state (12 atoms, 36 k-points, 490-point k-mesh for the density and further k-points of its own for the field's response): 6.7 min on 16 vCPUs (AMD EPYC).", "r²SCAN+rVV10 finite-difference Γ-point phonons with their ground state (12 atoms, 150 k-points): 1.9 min on 16 vCPUs (AMD EPYC).", "r²SCAN DFPT permittivity and Born charges with their ground state (12 atoms, 150 k-points, 288-point k-mesh for the density and further k-points of its own for the field's response): 86 s on 16 vCPUs (AMD EPYC).", "Together these used 2.7 vCPU-hours."]}}